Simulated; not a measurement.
{"formula": "Li4Zn2GeSi", "space_group": "P-6m2", "property": "relaxed structure and formation energy", "method": {"name": "r²SCAN", "program": "dft", "known_error": "On alloys and other crystals with few anions or none in our tests, it missed measured formation enthalpies by 0.05 eV per atom and volumes by 1.5% on average. Its competing phases and elements may have used any of our builds. Put on one zero, their energies agreed within 0.13 meV per atom in nine of ten, but about one magnetic run in fifty ended in another state."}, "notes": ["A learned potential took the relaxation's first steps, and DFT finished it. No distortion of lower symmetry was looked for, except any that an order of spins or orbitals brings, so the crystal may be unstable against one.", "The hull is built from a list of measured and predicted phases of these elements, in the same method. Most of those were relaxed by a learned potential and then loosely by DFT, which in a few left the potential's cell as it was.", "The states at the Fermi level are averaged over about 0.1 eV.", "A label such as Li1 counts that element's sites, in the structure's order.", "Our list of phases has no other structure of this formula, so none was compared."], "structure": {"cell": {"a": 4.22, "c": 8.24}, "sites": [["Li", "2g", 0, 0, 0.3348], ["Li", "2h", "1/3", "2/3", 0.1674], ["Zn", "1e", "2/3", "1/3", 0], ["Zn", "1f", "2/3", "1/3", 0.5], ["Ge", "1a", 0, 0, 0], ["Si", "1d", "1/3", "2/3", 0.5]], "relaxed_in": "r²SCAN", "before_relaxation": {"source": "a calculated one from the Open Quantum Materials Database", "space_group": "P-6m2", "cell": {"a": 4.244, "c": 8.123}, "sites": [["Li", "2g", 0, 0, 0.3331], ["Li", "2h", "1/3", "2/3", 0.1675], ["Zn", "1e", "2/3", "1/3", 0], ["Zn", "1f", "2/3", "1/3", 0.5], ["Ge", "1a", 0, 0, 0], ["Si", "1d", "1/3", "2/3", 0.5]]}}, "values": {"formation_energy_eV_per_atom": -0.352, "energy_above_hull_meV_per_atom": 0, "cohesive_energy_eV_per_atom": 2.58, "band_gap_eV": 0.0, "states_at_fermi_level_per_eV_per_atom": 0.08, "unenhanced_sommerfeld_coefficient_mJ_per_K2_per_mol_of_atoms": 0.2, "density_g_per_cm3": 3.39, "volume_Å3_per_atom": 15.89, "magnetic_order": "none", "dimensions_of_bonding": 3, "is_polar": false, "nearest_neighbours_Å": {"Zn–Ge": 2.44, "Zn–Si": 2.44, "Li–Li": 2.72, "Li–Si": 2.74}, "neighbours": {"Li1": "4 Li (1 at 2.72 and 3 at 2.80 Å), 1 Ge at 2.76 Å, 3 Zn at 2.79 Å and 3 Si at 2.79 Å", "Li2": "1 Si at 2.74 Å, 4 Li (1 at 2.76 and 3 at 2.80 Å), 3 Zn at 2.80 Å and 3 Ge at 2.80 Å", "Zn1": "3 Ge at 2.44 Å and 6 Li at 2.80 Å", "Zn2": "3 Si at 2.44 Å and 6 Li at 2.79 Å", "Ge": "3 Zn at 2.44 Å and 8 Li (2 at 2.76 and 6 at 2.80 Å)", "Si": "3 Zn at 2.44 Å and 8 Li (2 at 2.74 and 6 at 2.79 Å)"}, "lowest_mixture_of_other_formulas": [{"formula": "Li2ZnGe", "space_group": "P-3m1", "share_of_atoms": 0.5, "formation_energy_eV_per_atom": -0.386, "structure_is_from": "the Materials Project"}, {"formula": "Li2ZnSi", "space_group": "P6_3/mmc", "share_of_atoms": 0.5, "formation_energy_eV_per_atom": -0.319, "structure_is_from": "the Materials Project"}], "energy_above_that_mixture_meV_per_atom": 0}, "notes_on_the_results": {"notes": ["The formation energy is relative to bcc Li, hcp Zn, diamond Ge and diamond Si.", "No moments survive from a start with parallel spins.", "Its electrons could fill whole bands, but these overlap the next by at least 1.11 eV."]}, "run_times": {"relaxation_and_ground_state": ["The learned potential PET-MAD, first guess at the structure, which DFT may not use (8 atoms): 18 s on 4 vCPUs (AMD EPYC).", "r²SCAN single point, 4 runs (8 atoms): from 7 s (405 k-points, light settings) to 19 s (864 k-points) on 4 vCPUs (Intel Xeon), summing to 57 s.", "r²SCAN relaxation (8 atoms, 405 k-points, 5 steps): 20 s on 4 vCPUs (Intel Xeon).", "r²SCAN single point with band energies (8 atoms, 500 k-points, bands at 158 k-points): 36 s on 4 vCPUs (Intel Xeon).", "Together these used 8.7 vCPU-minutes."]}}